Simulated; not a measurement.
{"material": "Si₀.₄₃₇₅Ge₀.₄₃₇₅Sn₀.₁₂₅/Ge on Ge(001)", "family": "junctions of silicon, germanium and tin", "design": {"substrate": "Ge", "face": "001", "first": "Si0.4375Ge0.4375Sn0.125", "second": "Ge"}, "junction": "Si₀.₄₃₇₅Ge₀.₄₃₇₅Sn₀.₁₂₅/Ge on Ge(001)", "substrate": "Ge", "face": "001", "method": "VASP. Each layer is strained to the substrate's lattice and relaxed in r²SCAN+rVV10. Its band edges are HSE06's, plus the shift that spin–orbit coupling gives the valence edge in r²SCAN. A superlattice of the two, relaxed in r²SCAN, lines them up. An alloy's conduction edge is the centre of its lowest unfolded valley. Its valence edge comes from the centre of its cell's three top levels, split again by the standard three-band formula, with its parents' calculated splitting under this strain and the cell's own strength of spin–orbit coupling.", "check_against_measurements": {"summary": "Against 19 measured junctions on (001), the barrier for holes missed by 0.10 eV on average, which passed narrowly. Most were measured by only one laboratory each, 17 have pure silicon as one side, and only three differ in tin, by up to 10%. The four barriers for electrons all join silicon to alloys with at most 35% germanium, so those in germanium-rich or tin alloys are unchecked, as are junctions of germanium with its tin alloys, the (110) face and the gaps.", "properties": {"barrier for holes": {"bar": "met", "least_change_taken_as_resolved": "0.2 eV"}, "barrier for electrons": {"bar": "missed, with only four measured junctions against the six needed, though those were 0.05 eV off on average", "least_change_taken_as_resolved": "0.2 eV"}}}, "limits": "The atoms are at rest and the interfaces abrupt. Each layer is taken as coherent and uniform, whether or not it could be grown so. This method's gaps are mostly too small, by up to about 0.3 eV in cubic III–V compounds, 0.5 in cubic II–VI ones and 0.9 in ZnO, so it can close a narrow gap that is really open. Against the centre of the top levels in cells of 256 atoms, in r²SCAN without spin–orbit coupling, an alloy's valence edge was mostly within 0.04 eV, but up to 0.12 too low in alloys of very unlike anions, whose highest, partly localised level lay up to 0.18 above it. The small cell also mixes the valleys, so the conduction edge can lie 0.3 eV above the cell's lowest level, and is then uncertain by about 0.1.", "definition": "A barrier is the step in energy that a carrier meets in passing from the first layer into the second, as the mean of the superlattice's two interfaces. For electrons it is the second layer's conduction edge less the first's, and for holes the first layer's valence edge less the second's.", "barriers_eV": {"HSE06": {"electrons": 0.09, "holes": -0.142}, "HSE06 with spin–orbit coupling": {"electrons": 0.09, "holes": -0.144}}, "alignment_as_calculated": "of type II, with electrons in the first layer and holes in the second, whose edges lie 0.63 eV apart, though its smaller barrier is near enough to zero for the method's error to change the type", "first_layer": {"material": "Si0.4375Ge0.4375Sn0.125", "cell": "one special quasirandom structure of 32 atoms", "unstrained_a_by_Vegards_law_A": 5.665, "mean_strain_in_plane_percent": -0.26, "strain_along_growth_axis_percent": 0.04, "mean_tensile_stress_in_plane_GPa": -0.2, "mean_bond_lengths_A": {"Ge–Ge": 2.454, "Ge–Sn": 2.573, "Si–Ge": 2.417, "Si–Si": 2.374, "Si–Sn": 2.545, "Sn–Sn": 2.696}, "band_gap_eV": {"HSE06": 0.863, "HSE06 with spin–orbit coupling": 0.77}, "HSE06_valleys_above_conduction_edge_eV": {"Δ": [0.06, 0.06, 0.0], "X": [0.13, 0.13, 0.04], "L": [0.22, 0.26, 0.26, 0.23], "Γ": [0.86]}, "splitting_of_top_two_valence_bands_from_its_parents_under_this_strain_eV": 0.025, "small_cells_own_highest_level_above_the_valence_edge_eV": 0.049, "structure_before_relaxing": {"cell_A": [[7.99, 0.0, 0.0], [0.0, 7.99, 0.0], [0.0, 0.0, 11.358]], "symbols": ["Ge", "Si", "Sn", "Ge", "Si", "Ge", "Sn", "Ge", "Si", "Si", "Ge", "Si", "Si", "Si", "Si", "Ge", "Ge", "Ge", "Ge", "Si", "Ge", "Ge", "Si", "Ge", "Sn", "Si", "Si", "Si", "Si", "Ge", "Ge", "Sn"], "positions_A": [[0.0, 0.0, 0.71], [1.998, 0.0, 2.13], [1.998, 1.998, 3.549], [0.0, 1.998, 4.969], [0.0, 0.0, 6.389], [1.998, 0.0, 7.809], [1.998, 1.998, 9.229], [0.0, 1.998, 10.648], [0.0, 3.995, 0.71], [1.998, 3.995, 2.13], [1.998, 5.993, 3.549], [0.0, 5.993, 4.969], [0.0, 3.995, 6.389], [1.998, 3.995, 7.809], [1.998, 5.993, 9.229], [0.0, 5.993, 10.648], [3.995, 0.0, 0.71], [5.993, 0.0, 2.13], [5.993, 1.998, 3.549], [3.995, 1.998, 4.969], [3.995, 0.0, 6.389], [5.993, 0.0, 7.809], [5.993, 1.998, 9.229], [3.995, 1.998, 10.648], [3.995, 3.995, 0.71], [5.993, 3.995, 2.13], [5.993, 5.993, 3.549], [3.995, 5.993, 4.969], [3.995, 3.995, 6.389], [5.993, 3.995, 7.809], [5.993, 5.993, 9.229], [3.995, 5.993, 10.648]]}, "structure_after_relaxing": {"cell_A": [[7.99, 0.0, 0.0], [0.0, 7.99, 0.0], [0.0, 0.0, 11.335]], "symbols": ["Ge", "Si", "Sn", "Ge", "Si", "Ge", "Sn", "Ge", "Si", "Si", "Ge", "Si", "Si", "Si", "Si", "Ge", "Ge", "Ge", "Ge", "Si", "Ge", "Ge", "Si", "Ge", "Sn", "Si", "Si", "Si", "Si", "Ge", "Ge", "Sn"], "positions_A": [[-0.0, -0.037, 0.725], [1.988, -0.074, 2.092], [1.983, 1.996, 3.57], [-0.074, 1.992, 5.093], [-0.035, -0.038, 6.325], [1.938, -0.098, 7.653], [1.979, 2.018, 9.16], [-0.101, 2.038, 10.726], [-0.041, 4.035, 0.762], [1.857, 4.087, 2.142], [1.972, 6.008, 3.576], [-0.043, 6.002, 4.978], [-0.006, 4.034, 6.352], [1.984, 4.092, 7.64], [1.875, 5.964, 9.052], [0.011, 5.952, 10.598], [4.005, 0.021, 0.798], [6.011, -0.039, 2.218], [6.01, 2.026, 3.609], [4.073, 2.04, 5.039], [4.033, -0.026, 6.328], [6.058, 0.024, 7.766], [6.027, 1.989, 9.199], [4.113, 1.908, 10.621], [4.026, 3.952, 0.83], [6.122, 4.038, 2.266], [6.016, 5.971, 3.611], [4.035, 5.958, 4.93], [4.003, 4.029, 6.351], [6.008, 3.971, 7.757], [6.096, 5.995, 9.104], [3.96, 6.057, 10.482]]}}, "second_layer": {"material": "Ge", "cell": "four atoms", "unstrained_a_by_Vegards_law_A": 5.65, "mean_strain_in_plane_percent": 0.0, "strain_along_growth_axis_percent": 0.0, "mean_tensile_stress_in_plane_GPa": -0.0, "mean_bond_lengths_A": {"Ge–Ge": 2.447}, "band_gap_eV": {"HSE06": 0.812, "HSE06 with spin–orbit coupling": 0.716}, "HSE06_valleys_above_conduction_edge_eV": {"L": [-0.0, -0.0, 0.0, 0.0], "Γ": [0.09], "Δ": [0.24, 0.24, 0.24], "X": [0.44, 0.44, 0.44]}, "r2SCAN_splitting_of_top_two_valence_bands_eV": 0.0, "structure_before_relaxing": {"cell_A": [[3.995, 0.0, 0.0], [0.0, 3.995, 0.0], [0.0, 0.0, 5.65]], "symbols": ["Ge", "Ge", "Ge", "Ge"], "positions_A": [[0.0, 0.0, 0.706], [1.998, 0.0, 2.119], [1.998, 1.998, 3.531], [0.0, 1.998, 4.944]]}, "structure_after_relaxing": {"cell_A": [[3.995, 0.0, 0.0], [0.0, 3.995, 0.0], [0.0, 0.0, 5.65]], "symbols": ["Ge", "Ge", "Ge", "Ge"], "positions_A": [[0.0, 0.0, 0.706], [1.998, 0.0, 2.119], [1.998, 1.998, 3.531], [0.0, 1.998, 4.944]]}}, "superlattice_before_relaxing": {"cell_A": [[7.99, 0.0, 0.0], [0.0, 7.99, 0.0], [0.0, 0.0, 33.952]], "symbols": ["Ge", "Si", "Sn", "Ge", "Si", "Ge", "Sn", "Ge", "Si", "Si", "Ge", "Si", "Si", "Si", "Si", "Ge", "Ge", "Ge", "Ge", "Si", "Ge", "Ge", "Si", "Ge", "Sn", "Si", "Si", "Si", "Si", "Ge", "Ge", "Sn", "Ge", "Si", "Sn", "Ge", "Si", "Si", "Ge", "Si", "Ge", "Ge", "Ge", "Si", "Sn", "Si", "Si", "Si", "Ge", "Ge", "Ge", "Ge", "Ge", "Ge", "Ge", "Ge", "Ge", "Ge", "Ge", "Ge", "Ge", "Ge", "Ge", "Ge", "Ge", "Ge", "Ge", "Ge", "Ge", "Ge", "Ge", "Ge", "Ge", "Ge", "Ge", "Ge", "Ge", "Ge", "Ge", "Ge", "Ge", "Ge", "Ge", "Ge", "Ge", "Ge", "Ge", "Ge", "Ge", "Ge", "Ge", "Ge", "Ge", "Ge", "Ge", "Ge"], "positions_A": [[7.99, 7.953, 0.725], [1.988, 7.916, 2.092], [1.983, 1.996, 3.57], [7.917, 1.992, 5.093], [7.956, 7.952, 6.325], [1.938, 7.892, 7.653], [1.979, 2.018, 9.16], [7.889, 2.038, 10.726], [7.949, 4.035, 0.762], [1.857, 4.087, 2.142], [1.972, 6.008, 3.576], [7.947, 6.002, 4.978], [7.984, 4.034, 6.352], [1.984, 4.092, 7.64], [1.875, 5.964, 9.052], [0.011, 5.952, 10.598], [4.005, 0.021, 0.798], [6.011, 7.951, 2.218], [6.01, 2.026, 3.609], [4.073, 2.04, 5.039], [4.033, 7.964, 6.328], [6.058, 0.024, 7.766], [6.027, 1.989, 9.199], [4.113, 1.908, 10.621], [4.026, 3.952, 0.83], [6.122, 4.038, 2.266], [6.016, 5.971, 3.611], [4.035, 5.958, 4.93], [4.003, 4.029, 6.351], [6.008, 3.971, 7.757], [6.096, 5.995, 9.104], [3.96, 6.057, 10.482], [7.99, 7.953, 12.06], [1.988, 7.916, 13.427], [1.983, 1.996, 14.905], [7.917, 1.992, 16.428], [7.949, 4.035, 12.097], [1.857, 4.087, 13.477], [1.972, 6.008, 14.911], [7.947, 6.002, 16.313], [4.005, 0.021, 12.133], [6.011, 7.951, 13.553], [6.01, 2.026, 14.944], [4.073, 2.04, 16.374], [4.026, 3.952, 12.165], [6.122, 4.038, 13.601], [6.016, 5.971, 14.946], [4.035, 5.958, 16.265], [7.99, 7.99, 17.708], [1.998, 7.99, 19.121], [1.998, 1.998, 20.533], [7.99, 1.998, 21.946], [7.99, 7.99, 23.358], [1.998, 7.99, 24.771], [1.998, 1.998, 26.183], [7.99, 1.998, 27.596], [7.99, 7.99, 29.008], [1.998, 7.99, 30.421], [1.998, 1.998, 31.833], [7.99, 1.998, 33.246], [7.99, 3.995, 17.708], [1.998, 3.995, 19.121], [1.998, 5.993, 20.533], [7.99, 5.993, 21.946], [7.99, 3.995, 23.358], [1.998, 3.995, 24.771], [1.998, 5.993, 26.183], [7.99, 5.993, 27.596], [7.99, 3.995, 29.008], [1.998, 3.995, 30.421], [1.998, 5.993, 31.833], [7.99, 5.993, 33.246], [3.995, 7.99, 17.708], [5.993, 7.99, 19.121], [5.993, 1.998, 20.533], [3.995, 1.998, 21.946], [3.995, 7.99, 23.358], [5.993, 7.99, 24.771], [5.993, 1.998, 26.183], [3.995, 1.998, 27.596], [3.995, 7.99, 29.008], [5.993, 7.99, 30.421], [5.993, 1.998, 31.833], [3.995, 1.998, 33.246], [3.995, 3.995, 17.708], [5.993, 3.995, 19.121], [5.993, 5.993, 20.533], [3.995, 5.993, 21.946], [3.995, 3.995, 23.358], [5.993, 3.995, 24.771], [5.993, 5.993, 26.183], [3.995, 5.993, 27.596], [3.995, 3.995, 29.008], [5.993, 3.995, 30.421], [5.993, 5.993, 31.833], [3.995, 5.993, 33.246]]}, "superlattice_after_relaxing": {"cell_A": [[7.99, 0.0, 0.0], [0.0, 7.99, 0.0], [0.0, 0.0, 33.952]], "symbols": ["Ge", "Si", "Sn", "Ge", "Si", "Ge", "Sn", "Ge", "Si", "Si", "Ge", "Si", "Si", "Si", "Si", "Ge", "Ge", "Ge", "Ge", "Si", "Ge", "Ge", "Si", "Ge", "Sn", "Si", "Si", "Si", "Si", "Ge", "Ge", "Sn", "Ge", "Si", "Sn", "Ge", "Si", "Si", "Ge", "Si", "Ge", "Ge", "Ge", "Si", "Sn", "Si", "Si", "Si", "Ge", "Ge", "Ge", "Ge", "Ge", "Ge", "Ge", "Ge", "Ge", "Ge", "Ge", "Ge", "Ge", "Ge", "Ge", "Ge", "Ge", "Ge", "Ge", "Ge", "Ge", "Ge", "Ge", "Ge", "Ge", "Ge", "Ge", "Ge", "Ge", "Ge", "Ge", "Ge", "Ge", "Ge", "Ge", "Ge", "Ge", "Ge", "Ge", "Ge", "Ge", "Ge", "Ge", "Ge", "Ge", "Ge", "Ge", "Ge"], "positions_A": [[7.989, 7.964, 0.782], [2.002, 7.879, 2.104], [2.014, 1.994, 3.538], [7.924, 1.991, 5.05], [7.953, 7.96, 6.31], [1.932, 7.894, 7.648], [1.982, 2.023, 9.155], [7.89, 2.044, 10.718], [7.958, 4.023, 0.795], [1.875, 4.114, 2.148], [1.971, 6.003, 3.61], [7.934, 6.0, 4.977], [7.982, 4.025, 6.334], [1.979, 4.092, 7.629], [1.872, 5.961, 9.041], [0.015, 5.949, 10.589], [3.985, -0.045, 0.747], [5.977, 7.96, 2.213], [5.977, 2.026, 3.607], [4.066, 2.04, 5.054], [4.033, 7.961, 6.331], [6.061, 0.029, 7.762], [6.031, 1.992, 9.193], [4.119, 1.914, 10.615], [4.01, 4.027, 0.767], [6.094, 4.023, 2.249], [6.009, 5.966, 3.595], [4.041, 5.955, 4.937], [4.004, 4.03, 6.354], [6.012, 3.966, 7.748], [6.101, 5.994, 9.094], [3.959, 6.05, 10.472], [7.996, 7.954, 12.039], [1.988, 7.928, 13.406], [1.974, 1.989, 14.913], [7.906, 1.977, 16.447], [7.952, 4.038, 12.095], [1.858, 4.078, 13.474], [1.976, 6.018, 14.876], [7.981, 6.02, 16.298], [4.009, 0.022, 12.118], [6.023, 7.946, 13.532], [6.029, 2.013, 14.923], [4.094, 2.011, 16.332], [4.035, 3.953, 12.171], [6.133, 4.046, 13.61], [6.026, 5.986, 14.955], [4.017, 5.988, 16.24], [7.972, 7.928, 17.76], [2.028, 7.98, 19.095], [2.008, 2.0, 20.501], [7.995, 1.997, 21.923], [7.996, 7.996, 23.356], [1.996, 7.996, 24.782], [1.998, 2.001, 26.194], [7.99, 2.007, 27.593], [7.991, 7.996, 28.981], [1.956, 7.994, 30.437], [1.965, 1.985, 31.879], [7.986, 2.025, 33.362], [7.98, 4.06, 17.718], [2.017, 4.01, 19.094], [2.021, 5.995, 20.528], [8.004, 5.996, 21.944], [7.996, 3.992, 23.353], [1.999, 3.99, 24.777], [2.0, 5.989, 26.192], [7.988, 5.98, 27.6], [7.988, 3.986, 29.03], [1.989, 3.988, 30.459], [1.96, 6.001, 31.857], [7.957, 5.965, 33.307], [4.025, 7.973, 17.645], [5.971, 7.954, 19.144], [5.989, 2.003, 20.508], [3.996, 2.001, 21.933], [3.991, 8.001, 23.367], [5.994, 7.993, 24.774], [5.988, 2.0, 26.191], [3.99, 1.995, 27.616], [3.987, 7.996, 29.049], [6.026, 8.006, 30.416], [6.013, 1.979, 31.882], [3.986, 1.907, 33.247], [4.02, 4.021, 17.663], [5.986, 4.036, 19.131], [5.975, 5.992, 20.582], [3.984, 5.991, 21.98], [3.99, 3.985, 23.365], [5.991, 3.992, 24.77], [5.986, 5.989, 26.19], [3.993, 5.994, 27.624], [3.99, 3.987, 29.039], [5.993, 3.979, 30.451], [6.02, 6.009, 31.81], [4.015, 6.072, 33.167]]}, "run_times": ["r²SCAN+rVV10 relaxation of a strained layer in VASP, 2 runs (4 to 32 atoms): 76 to 1,359 s each on 16 vCPUs (AMD EPYC, Intel Xeon).", "r²SCAN and HSE06 levels of a strained layer in VASP, 2 runs (4 to 32 atoms): 237 to 2,189 s each on 16 vCPUs (AMD EPYC, Intel Xeon).", "r²SCAN levels of a strained layer, without and with spin–orbit coupling, in VASP, 2 runs (4 to 32 atoms): 44 to 450 s each on 16 vCPUs (AMD EPYC).", "r²SCAN relaxation of the superlattice in VASP (96 atoms): 1,924 s on 60 vCPUs (Intel Xeon)."]}